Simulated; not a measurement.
{"formula": "Hf2ZrRu3", "space_group": "P4/mmm", "property": "plasma frequency and Fermi velocity", "method": {"name": "r²SCAN", "program": "The DFT code and BoltzTraP2 26.3.1", "known_error": "In our tests on 28 metals, its plasma frequencies missed the measured ones by 13% in the median and were mostly too high, most of all in the magnets Fe and FeSn, at 1.7 and 2.6 times the measured."}, "notes": ["BoltzTraP2 interpolated the bands from 480 irreducible k-points. The sums over the Fermi surface are at 300 K, without spin–orbit coupling. The plasma frequency is Drude's, unscreened. All electrons are taken to have one mean free path λ, which isn't calculated. Correlations that make electrons heavier are left out."], "structure": {"cell": {"a": 3.24, "c": 9.719}, "sites": [["Hf", "2g", 0, 0, 0.3341], ["Zr", "1a", 0, 0, 0], ["Ru", "1d", 0.5, 0.5, 0.5], ["Ru", "2h", 0.5, 0.5, 0.1688]], "relaxed_in": "r²SCAN", "starting_structure": "a calculated one from the Open Quantum Materials Database"}, "values": {"plasma_frequency_eV": 4.29, "rms_fermi_velocity_1e5_m_per_s": 7.85, "resistivity_times_mean_free_path_1e-16_ohm_m2": 21.5, "lowest_plasma_frequency_eV": 4.28, "highest_plasma_frequency_eV": 4.29, "resistivity_times_mean_free_path_along_best_axis_1e-16_ohm_m2": 21.1, "resistivity_times_mean_free_path_along_worst_axis_1e-16_ohm_m2": 21.7}, "ground_state": {"method": "r²SCAN", "program": "dft", "energy_above_hull_meV_per_atom": 1, "magnetic_order": "none"}, "notes_on_the_results": {"notes": ["The plasma frequency is 4.29 eV in the ab plane and 4.28 along c, with a root mean square of 4.29. On their own k-mesh, these sums have 0.19 states per eV and atom at the Fermi level.", "The resistivity times λ is 21.7 × 10⁻¹⁶ Ω m² in the ab plane and 21.1 along c, with a harmonic mean of 21.5."]}, "run_times": {"this_property": ["r²SCAN single point with band energies, 4 runs (6 atoms, 432 k-points): from 14 s (bands at 84 k-points) to 33 s (bands at 320 k-points) on 4 vCPUs (AMD EPYC), summing to 92 s.", "r²SCAN single point with band energies (6 atoms, 432 k-points, bands at 480 k-points): 11 s on 16 vCPUs (Intel Xeon).", "BoltzTraP2, band interpolation and Boltzmann transport, 3 runs (6 atoms): from 12 s (8 bands, 84 irreducible k-points) to 13 s (7 bands, 192 irreducible k-points) on 4 vCPUs (AMD EPYC), summing to 37 s.", "Together these used 12 vCPU-minutes."]}}